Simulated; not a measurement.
{"formula": "Ca2Pt2InGe3", "space_group": "Cm", "property": "relaxed structure and formation energy", "method": {"name": "r²SCAN", "program": "our DFT code", "known_error": "On alloys and other crystals with few anions or none in our tests, it missed measured formation enthalpies by 0.05 eV per atom and volumes by 1.5% on average. Its competing phases and elements may have used any of our builds. Put on one zero, their energies agreed within 0.13 meV per atom in nine of ten, but about one magnetic run in fifty ended in another state."}, "notes": ["A learned potential took the relaxation's first steps, and DFT finished it. No distortion of lower symmetry was looked for, except any that an order of spins or orbitals brings, so the crystal may be unstable against one.", "The values with spin–orbit coupling rest on a further run, with no atom moved. All the others leave it out. In our tests on six compounds, our DFT code and VASP differed by 0.01 eV per atom on average in the coupling's effect on the formation energy.", "The hull is built from a list of measured and predicted phases of these elements, in the same method. Most of those were relaxed by a learned potential and then loosely by DFT, which in a few left the potential's cell as it was.", "In our tests the cohesive energies of 22 transition metals missed by 0.4 eV per atom on average, and a compound carries its elements' errors in proportion.", "The states at the Fermi level are averaged over about 0.1 eV.", "A label such as Ca1 counts that element's sites, in the structure's order.", "The formation energy is relative to fcc Ca, fcc Pt, tetragonal In and diamond Ge.", "Our list of phases has no other structure of this formula, so none was compared."], "structure": {"cell": {"a": 10.619, "b": 4.292, "c": 7.013, "beta": 91.43}, "sites": [["Ca", "2a", 0, 0, 0], ["Ca", "2a", 0.1545, 0, 0.5237], ["Pt", "2a", 0.2748, 0, 0.0118], ["Pt", "2a", 0.8698, 0, 0.5434], ["In", "2a", 0.4448, 0, 0.3187], ["Ge", "2a", 0.4331, 0, 0.7242], ["Ge", "2a", 0.7106, 0, 0.8241], ["Ge", "2a", 0.7279, 0, 0.2236]], "relaxed_in": "r²SCAN", "before_relaxation": {"source": "a calculated one from the Open Quantum Materials Database", "space_group": "Cm", "cell": {"a": 10.714, "b": 4.306, "c": 7.125, "beta": 91.44}, "sites": [["Ca", "2a", 0, 0, 0], ["Ca", "2a", 0.152, 0, 0.5225], ["Pt", "2a", 0.2748, 0, 0.0109], ["Pt", "2a", 0.868, 0, 0.5422], ["In", "2a", 0.444, 0, 0.316], ["Ge", "2a", 0.4313, 0, 0.7244], ["Ge", "2a", 0.7098, 0, 0.822], ["Ge", "2a", 0.7273, 0, 0.2237]]}}, "values": {"formation_energy_eV_per_atom": -0.735, "energy_above_hull_meV_per_atom": 65, "cohesive_energy_eV_per_atom": 4.43, "band_gap_eV": 0.0, "states_at_fermi_level_per_eV_per_atom": 0.36, "unenhanced_sommerfeld_coefficient_mJ_per_K2_per_mol_of_atoms": 0.84, "density_g_per_cm3": 8.35, "volume_Å3_per_atom": 19.97, "magnetic_order": "none", "formation_energy_with_spin_orbit_eV_per_atom": -0.724, "band_gap_with_spin_orbit_eV": 0.0, "states_at_fermi_level_with_spin_orbit_per_eV_per_atom": 0.35, "dimensions_of_bonding": 3, "is_polar": true, "nearest_neighbours_Å": {"Pt–Ge": 2.57, "Pt–In": 2.77, "Ca–Pt": 2.92}, "neighbours": {"Ca1": "4 Pt (1 at 2.92, 2 at 3.22 and 1 at 3.46 Å), 8 Ge at 2.96 to 3.57 Å, 2 In at 3.16 Å and 1 Ca at 3.76 Å", "Ca2": "3 Pt (1 at 3.03 and 2 at 3.14 Å), 7 Ge at 3.06 to 3.50 Å, 3 In (2 at 3.39 and 1 at 3.43 Å) and 1 Ca at 3.76 Å [1 more Pt at 3.62 Å]", "Pt1": "5 Ge (2 at 2.60 and 3 at 2.66 Å), 1 In at 2.77 Å and 3 Ca (1 at 2.92 and 2 at 3.22 Å)", "Pt2": "4 Ge (2 at 2.57, 1 at 2.63 and 1 at 2.67 Å), 2 In at 2.79 Å and 3 Ca (1 at 3.03 and 2 at 3.14 Å)", "In": "3 Pt (1 at 2.77 and 2 at 2.79 Å), 4 Ge (1 at 2.85, 1 at 3.10 and 2 at 3.21 Å) and 5 Ca (2 at 3.16, 2 at 3.39 and 1 at 3.43 Å)", "Ge1": "3 Pt (2 at 2.57 and 1 at 2.66 Å), 1 In at 2.85 Å, 5 Ca (2 at 2.96, 1 at 3.24 and 2 at 3.50 Å) and 3 Ge (1 at 3.01 and 2 at 3.28 Å)", "Ge2": "3 Pt (2 at 2.60 and 1 at 2.63 Å), 2 Ge at 2.80 and 3.01 Å and 5 Ca (2 at 3.06, 1 at 3.28 and 2 at 3.36 Å) [2 more Ge at 3.28 Å]", "Ge3": "3 Pt (2 at 2.66 and 1 at 2.67 Å), 1 Ge at 2.80 Å, 3 In (1 at 3.10 and 2 at 3.21 Å) and 5 Ca (2 at 3.12, 1 at 3.32 and 2 at 3.57 Å)"}, "lowest_mixture_of_other_formulas": [{"formula": "Ca2PtGe3", "space_group": "P6/mmm", "share_of_atoms": 0.375, "formation_energy_eV_per_atom": -0.817, "structure_is_from": "OQMD"}, {"formula": "CaPtGe2", "space_group": "Immm", "share_of_atoms": 0.25, "formation_energy_eV_per_atom": -0.787, "structure_is_from": "the Materials Project"}, {"formula": "PtIn2", "space_group": "Fm-3m", "share_of_atoms": 0.188, "formation_energy_eV_per_atom": -0.608, "structure_is_from": "the Materials Project"}, {"formula": "CaPtGe", "space_group": "Pnma", "share_of_atoms": 0.188, "formation_energy_eV_per_atom": -0.979, "structure_is_from": "the Materials Project"}], "energy_above_that_mixture_meV_per_atom": 65}, "notes_on_the_results": {"notes": ["No lower state came from starting with parallel or opposed spins."]}, "run_times": {"relaxation_and_ground_state": ["The learned potential PET-MAD, first guess at the structure, which DFT may not use (8 atoms): 12 s on 4 vCPUs (AMD EPYC).", "Our DFT code, r²SCAN single point, 8 runs (8 atoms): from 15 s (240 k-points, light settings) to 29 s (225 k-points, spin-polarised, light settings) on 4 vCPUs (AMD EPYC), summing to 2.8 min.", "Our DFT code, r²SCAN single point, 5 runs: from 12 s to 24 s (both of those: 16 atoms, 120 k-points, spin-polarised, light settings) on 16 vCPUs (AMD EPYC), summing to 87 s.", "Our DFT code, r²SCAN relaxation, 2 runs (8 atoms): 19 s (240 k-points, 8 steps) and 33 s (576 k-points, 5 steps) on 16 vCPUs (AMD EPYC).", "Our DFT code, r²SCAN single point with band energies (8 atoms, 288 k-points, bands at 377 k-points): 21 s on 16 vCPUs (AMD EPYC).", "Our DFT code, r²SCAN single point with density of states (8 atoms, 108 k-points, 864-point k-mesh for the density of states): 14 s on 16 vCPUs (AMD EPYC).", "Our DFT code, r²SCAN+SOC single point with density of states (8 atoms, 108 k-points, 864-point k-mesh for the density of states): 60 s on 16 vCPUs (AMD EPYC).", "Together these used 74 vCPU-minutes."]}}